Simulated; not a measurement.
{"title": "On bare amorphous HfO₂, NbCl₅ hands one Cl to one Hf atom, while the rest of it bonds to an O atom", "sort": "barrier of a ligand's transfer to an oxide", "process": "A model of a step in thermal atomic layer etching. Materials and reagents are varied systematically, so this pair needn't be a known or workable etch.", "equation": "O* + NbCl₅ → O–NbCl₄* + Cl*", "notation": "A star marks what is bound to the surface. Each gas is the one written molecule, though some would condense or form dimers, as those of Al and Ga do strongly.", "surface": "bare amorphous HfO₂. The reacting atom is one of the top Hf atoms, chosen for its low coordination. It starts with 5 O as neighbours. Only paths that hand the ligand to that atom were searched.", "series": [{"series": "On oxides, NbCl₅ hands one Cl to a metal atom, while the rest of it bonds to an O atom", "what_changes": "the surface", "here": "bare amorphous HfO₂"}, {"series": "On bare amorphous HfO₂, a reagent hands one Cl to one Hf atom, while the rest of it bonds to an O atom", "what_changes": "the reagent", "here": "NbCl₅"}], "method": {"slab": "The slab was cut from a glass that the learned potential PET-MAD-S 1.6 quenched from the melt, and that r²SCAN+rVV10 relaxed to zero stress. Its lower part is held, and carries three split water molecules. That potential placed the water, and annealed the slab, and r²SCAN+rVV10 then chose among several forms. For this record DFT relaxed all but the 49 held atoms of the slab's 93 (Hf₂₈H₆O₅₉), in a periodic cell of 11.05 by 10.82 Å at 92° (1.19 nm²) that is 30 Å high.", "dft": "Plane-wave PAW DFT, with a cutoff of 540 eV (around which the plane waves fade out), the Γ point alone, Gaussian smearing of 0.02 eV and a dipole correction. Each gas is one molecule in a box, at the same cutoff. Structures were converged on r²SCAN+rVV10's own forces, to 0.03 eV/Å unless a doubt says otherwise, by our optimiser, in which a learned potential only chooses the next point. Each energy is then a single point with a search for lower electronic states, magnetic ones included. The values in HSE06-D3(BJ), rev-vdW-DF2, RPBE and ωB97M-V are such single points on r²SCAN+rVV10's structures, and not those methods' own minima or saddles. RPBE has no dispersion term, so can put a state that dispersion binds, as it does a large adsorbed molecule, far too high.", "search": "Paths were searched with the potential PET-MAD (PET-MAD-S 1.6, learned from r²SCAN without spin), with D3(BJ) added. From 40 choices of reacting atoms it relaxed 215 poses with the bonds half made, tried to climb from 34 of them to saddles, and drove the bonds from 20 other starts, and found 18 paths, repeats included. The choices were of these sorts: Nb goes to a bridging O of the same Hf atom; Nb goes to a bridging O that isn't bonded to that Hf atom. One of the lowest paths was then tried in DFT. A lower path, or another reaction altogether, may exist. Any barrier between the gas and the path's start wasn't searched for in DFT.", "zero_point_terms": "They are harmonic, from the vibrations of 15 atoms at and around the reacting bonds, with all the others held."}, "known_errors": ["This sort of step hasn't been checked against measurements on surfaces.", "A search with twice the effort and another seed led DFT to a highest saddle or a product over 0.1 eV lower in 8 of 28 repeated cases (by up to 1.19 eV), and to another sort of outcome in 3. On bare oxides alone, it found a lower one in 4 of 7. A finer k-mesh changed 14 cases' energies by 0.003 eV on average (0.4% of their mean size), and by at most 0.01.", "Molecules and crystals passed our check of the changes between like cases, against measured or tabulated enthalpies, which include the vibrations that these energies lack. r²SCAN+rVV10's mean errors, with their shares of the enthalpies' mean size, were 0.17 eV (5%) for 19 sublimations of halides, 0.10 eV (9%) for 13 gaseous dimers and adducts, 0.31 eV (33%) for 9 gas reactions that each exchange two to four F for Cl (half of it from InF₃ alone) and 0.33 eV (35%) for 4 reactions that form gaseous acetylacetonates. In the first two groups its values mostly lie above the enthalpies. On r²SCAN+rVV10's structures the four shares were 4, 8, 50 and 52% in HSE06-D3(BJ); 11, 10, 39 and 46% in rev-vdW-DF2; 43, 42, 41 and 53% in RPBE; 4, 5, 35 and 24% in ωB97M-V.", "Energies are electronic ones, extrapolated to no smearing, with no zero-point, thermal or entropy terms and no spin–orbit coupling. They hold for this slab and coverage, and the slab's size wasn't varied for this case.", "Products in which the halogen has also taken the site of one of the surface's O weren't sought, so the series leave out the few that turned up. "], "doubts": ["This is one patch of 1.2 nm² of one glass, whose sites differ from each other and from other patches'."], "reacting_bonds": {"site_and_mechanism": "Nb goes to a bridging O that isn't bonded to that Hf atom", "bonds_to_form": ["Cl99–Hf84", "Nb94–O82"], "bonds_to_break": ["Nb94–Cl99"]}, "outcome": "No barrier was found along this path. DFT followed it downhill to the reacted state. It starts 0.42 eV below the reactants apart, with the gas's nearest atom 3.6 Å from one of the surface's. The gas can also stay whole, as the adsorbed complex, and the barrier from that is unknown.", "values": [{"quantity": "barrier from the path's start to its end", "definition": "No saddle was found, in r²SCAN+rVV10. The other methods didn't test that.", "eV": {"r²SCAN+rVV10": 0.0}}, {"quantity": "adsorption energy", "definition": "The energy of the adsorbed complex less that of the reactants apart. It's negative where the gas binds. That state is a chemically bound adduct, with Nb94–O82 formed. Only places near the reacting sites were searched.", "eV": {"r²SCAN+rVV10": -3.34, "HSE06-D3(BJ)": -3.65, "rev-vdW-DF2": -2.83, "RPBE": -0.98, "ωB97M-V": -3.58}, "agreement": "The slab's 4 methods with dispersion agree on the sign, and span 0.82 eV, or 25% of r²SCAN+rVV10's value. RPBE, without dispersion, has the same sign as r²SCAN+rVV10.", "zero_point_term_to_add_eV": {"r²SCAN+rVV10": 0.04}}, {"quantity": "reaction energy", "definition": "The energy of the path's end less that of the reactants apart. It's negative where the step releases energy. The product is the minimum in which this path ends, and may not be the lowest.", "eV": {"r²SCAN+rVV10": -3.33, "HSE06-D3(BJ)": -3.62, "rev-vdW-DF2": -2.84, "RPBE": -1.32, "ωB97M-V": -3.63}, "agreement": "The slab's 4 methods with dispersion agree on the sign, and span 0.79 eV, or 24% of r²SCAN+rVV10's value. RPBE, without dispersion, has the same sign as r²SCAN+rVV10.", "zero_point_term_to_add_eV": {"r²SCAN+rVV10": 0.03}}, {"quantity": "reaction energy to the lowest product found", "definition": "The same equation's energy, to the lowest product of a separate search over sites and conformers, which a learned potential proposed and DFT relaxed. No path to that product was calculated. This case's series take this value. Its route or site: Nb goes to a bridging O of the same Hf atom. In it O83 is bonded to Nb94, Hf64, Hf84 and Hf69; Hf84 is bonded to O81, O68, O54, O78, O83 and Cl96; Nb94 is bonded to O82, O83, Cl95, Cl98, Cl99 and Cl96; Cl97 is bonded to Hf71 and Hf73. In that product the ligand is mainly on another metal atom than the reacting one.", "eV": {"r²SCAN+rVV10": -3.88, "HSE06-D3(BJ)": -4.22, "rev-vdW-DF2": -3.31, "RPBE": -1.51, "ωB97M-V": -4.14}, "agreement": "The slab's 4 methods with dispersion agree on the sign, and span 0.91 eV, or 23% of r²SCAN+rVV10's value. RPBE, without dispersion, has the same sign as r²SCAN+rVV10."}], "states": {"about": "All of these are r²SCAN+rVV10's, unless a key names another method. An atom's number is its place in the cell, and a bonded neighbour is any atom within about 1.3 times the sum of the covalent radii, which at a saddle can be a mere contact. Energies count from the surface before the step, with any arriving gas far away. A slab's gap and edges are those of the whole thin slab at its k-points, surface states and underside included, so they aren't the material's own. Where a molecule has no bound empty level, its LUMO is a state of its box. The dipole is the whole cell's, and is positive where its positive end is on top. A bond is called parted once it's over a fifth longer than at first, so its atoms can still be bonded neighbours.", "in_order": [{"state": "the surface before the step", "is": "a minimum", "bonded_neighbours_Å": {"O82": "Hf64 1.97, Hf74 2.01", "Hf84": "O68 2.01, O83 2.01, O54 2.02, O81 2.06, O78 2.22"}, "bader_charges_e": {"O82": -1.26, "Hf84": 2.67}, "gap_eV": {"r²SCAN+rVV10": 4.29, "HSE06-D3(BJ)": 5.35}, "band_edges_from_the_vacuum_eV": {"r²SCAN+rVV10": {"highest_filled": -7.09, "lowest_empty": -2.8}, "HSE06-D3(BJ)": {"highest_filled": -7.79, "lowest_empty": -2.43}}, "dipole_e_Å": -0.37}, {"state": "the arriving gas", "is": "a molecule of NbCl₅", "lengths_Å": {"Nb94–Cl99": 2.27}, "bonded_neighbours_Å": {"Nb94": "Cl98 2.27, Cl97 2.27, Cl99 2.27, Cl96 2.32, Cl95 2.32", "Cl99": "Nb94 2.27"}, "bader_charges_e": {"Nb94": 2.41, "Cl99": -0.47}, "homo_lumo_gap_eV": {"r²SCAN+rVV10": 3.18, "HSE06-D3(BJ)": 4.05}}, {"state": "the adsorbed complex", "is": "a minimum off the path, the lowest that was found with the gas whole, which may lie at another site", "energy_eV": -3.34, "lengths_Å": {"Nb94–Cl99": 2.33, "Nb94–O82": 1.92, "Cl95–Hf84": 2.57}, "bonded_neighbours_Å": {"O82": "Nb94 1.92, Hf64 2.08, Hf74 2.17", "Hf84": "O81 2.00, O68 2.09, O54 2.19, O78 2.22, O83 2.29, Cl95 2.57, Cl98 2.65", "Nb94": "O82 1.92, O83 2.17, Cl97 2.30, Cl99 2.33, Cl98 2.54, Cl95 2.63, Cl96 2.66", "Cl95": "Hf84 2.57, Nb94 2.63", "Cl99": "Nb94 2.33"}, "bader_charges_e": {"O82": -1.21, "Hf84": 2.67, "Nb94": 2.57, "Cl95": -0.6, "Cl99": -0.49, "sum over the atoms from the gas": -0.26}, "gap_eV": {"r²SCAN+rVV10": 2.5, "HSE06-D3(BJ)": 3.41}, "dipole_e_Å": -0.93, "other_bonds_since_the_reactants": "Hf74–Cl96, O83–Nb94, Hf84–Cl95 and Hf84–Cl98 formed"}, {"state": "the path's start", "is": "no minimum, but the point from which DFT's free relaxation began, as the potential's search placed it", "energy_eV": -0.42, "lengths_Å": {"Cl99–Hf84": 4.14, "Nb94–O82": 3.86, "Nb94–Cl99": 2.3}}, {"state": "the path's end", "is": "a minimum", "energy_eV": -3.33, "lengths_Å": {"Cl99–Hf84": 2.39, "Nb94–O82": 1.8, "Nb94–Cl99": 4.11}, "bonded_neighbours_Å": {"O82": "Nb94 1.80, Hf64 2.27, Hf74 2.48", "Hf84": "O81 2.05, O68 2.06, O83 2.13, O78 2.14, O54 2.19, Cl99 2.39", "Nb94": "O82 1.80, Cl98 2.29, Cl96 2.29, Cl97 2.30, Cl95 2.51", "Cl99": "Hf84 2.39"}, "bader_charges_e": {"O82": -1.14, "Hf84": 2.68, "Nb94": 2.52, "Cl99": -0.68, "sum over the atoms from the gas": -0.28}, "gap_eV": {"r²SCAN+rVV10": 2.12, "HSE06-D3(BJ)": 3.12}, "dipole_e_Å": -0.51, "other_bonds_since_the_reactants": "Hf24–O81, O72–Hf79 and Hf74–Cl95 formed, and Hf74–O82 parted"}]}, "structures": {"about": "Positions in Å of the reacting groups and the atoms that hold them, with the vacuum along +z. The minima and saddles are r²SCAN+rVV10's. The slab is periodic in its plane, so two bonded atoms may be printed a cell apart.", "the path's start": "O54 0.50 6.81 13.90; Hf64 2.32 10.17 14.94; O68 3.05 8.14 14.27; Hf74 4.62 11.88 16.34; O78 0.86 4.96 15.83; O81 3.36 5.32 15.56; O82 3.10 10.61 16.70; O83 1.00 8.47 15.93; Hf84 1.97 6.81 15.30; Nb94 2.23 9.89 20.40; Cl95 4.51 10.22 20.75; Cl96 0.00 9.56 19.85; Cl97 2.05 12.07 19.78; Cl98 1.85 9.53 22.60; Cl99 2.75 8.01 19.18", "the path's end": "O54 0.50 6.83 13.93; Hf64 2.26 10.06 14.73; O68 3.09 8.16 14.23; Hf74 4.63 12.23 16.15; O78 1.06 4.96 15.81; O81 3.46 5.37 14.81; O82 2.89 10.61 16.84; O83 1.06 8.61 15.77; Hf84 2.11 6.79 15.42; Nb94 2.33 10.87 18.53; Cl95 4.51 12.10 18.79; Cl96 0.32 9.77 18.51; Cl97 1.31 12.90 18.80; Cl98 3.14 9.56 20.22; Cl99 3.16 6.96 17.56"}, "run_times": ["search for a molecule's low forms with the learned potential OrbMol-v2 (6 atoms): 24 s on 8 vCPUs (AMD EPYC).", "search for the step's paths with the learned potential PET-MAD and D3(BJ) (99 atoms): 4,147 s on 16 vCPUs (AMD EPYC).", "r²SCAN+rVV10 relaxation, with the learned potential PET-MAD choosing the steps, 7 runs (93 to 99 atoms): 67 to 182 s each on 16 vCPUs (AMD EPYC, Intel Xeon).", "r²SCAN+rVV10 single point, with a search for lower electronic states, 9 runs (93 to 99 atoms): 106 to 241 s each on 16 vCPUs (AMD EPYC, Intel Xeon).", "r²SCAN+rVV10 relaxation of a molecule in the DFT code, with the learned potential PET-MAD choosing the steps (6 atoms): 31 s on 8 vCPUs (AMD EPYC).", "r²SCAN+rVV10 single point of a molecule in the DFT code, with a search for lower electronic states (6 atoms): 42 s on 8 vCPUs (AMD EPYC).", "r²SCAN+rVV10 search for saddles and their ends in the DFT code, with the learned potential PET-MAD choosing the steps (99 atoms): 225 s on 16 vCPUs (AMD EPYC).", "search for the lowest product with the learned potential PET-MAD and D3(BJ) (99 atoms): 435 s on 16 vCPUs (AMD EPYC).", "rev-vdW-DF2 single point, with a search for lower electronic states, 2 runs (93 to 99 atoms): 67 to 74 s each on 16 vCPUs (AMD EPYC, Intel Xeon).", "RPBE single point, with a search for lower electronic states, 2 runs (93 to 99 atoms): 44 to 53 s each on 16 vCPUs (AMD EPYC).", "HSE06-D3(BJ) single point, with a search for lower electronic states (99 atoms): 1,033 s on 16 vCPUs (Intel Xeon).", "ωB97M-V single point, with a search for lower electronic states (99 atoms): 3,905 s on 16 vCPUs (Intel Xeon).", "rev-vdW-DF2 single point of a molecule in the DFT code, with a search for lower electronic states (6 atoms): 33 s on 8 vCPUs (AMD EPYC).", "RPBE single point of a molecule in the DFT code, with a search for lower electronic states (6 atoms): 17 s on 8 vCPUs (Intel Xeon).", "HSE06-D3(BJ) single point of a molecule in the DFT code, with a search for lower electronic states (6 atoms): 39 s on 8 vCPUs (AMD EPYC).", "ωB97M-V single point of a molecule in the DFT code, with a search for lower electronic states (6 atoms): 59 s on 8 vCPUs (AMD EPYC).", "HSE06-D3(BJ) single point, with a search for lower electronic states (93 atoms): 21 s on one H100.", "ωB97M-V single point, with a search for lower electronic states (93 atoms): 51 s on one H100.", "rev-vdW-DF2 single points on 2 structures in the DFT code, with a search for lower electronic states (99 atoms): 120 s on 16 vCPUs (AMD EPYC).", "RPBE single points on 2 structures in the DFT code, with a search for lower electronic states (99 atoms): 96 s on 16 vCPUs (AMD EPYC).", "HSE06-D3(BJ) single points on 2 structures in the DFT code, with a search for lower electronic states (99 atoms): 39 s on one H200.", "ωB97M-V single points on 2 structures in the DFT code, with a search for lower electronic states (99 atoms): 82 s on one H200.", "r²SCAN+rVV10 force constants by finite differences in the DFT code, 3 runs (93 to 99 atoms): 635 to 695 s each on 16 vCPUs (AMD EPYC).", "r²SCAN+rVV10 force constants by finite differences in the DFT code (6 atoms): 117 s on 8 vCPUs (AMD EPYC)."]}